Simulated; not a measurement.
{"formula": "KAs2Se4", "space_group": "P-1", "property": "spin–orbit splittings at the band edges", "method": {"name": "r²SCAN with spin–orbit coupling", "program": "dft", "known_error": "In our tests on 11 semiconductors with no atom heavier than tellurium, r²SCAN's split-off energies were typically 5% under the measured ones (in Carrier and Wei, arXiv:cond-mat/0403409), while its gaps are usually too narrow, and its spin splittings have had only one test against measurement (Sakano et al., arXiv:1205.3005)."}, "notes": ["The bands, and so the gap, were made self-consistent with spin–orbit coupling, with no atom moved.", "The crystal has an inversion, which with time reversal keeps every level twofold, so no band's spins are split.", "Coordinates of k are in the reciprocal axes of the conventional cell.", "The remaining notes are on the crystal's structure and ground state.", "The gap in r²SCAN+rVV10 is typically 20 to 30% too narrow, by our tests."], "values": {"r²SCAN_gap_without_the_coupling_eV": 1.32, "r²SCAN_gap_with_the_coupling_eV": 1.3, "valence_top_at": "near k = (0.06, −0.01, 0.43)", "conduction_bottom_at": "near k = (0.36, 0.46, 0.59)", "valence_spin_splitting_meV": 0, "valence_spin_splitting_coefficient_α_eV_Å": 0, "conduction_spin_splitting_meV": 0, "conduction_spin_splitting_coefficient_α_eV_Å": 0}, "structure": {"cell": {"a": 6.508, "b": 6.538, "c": 9.172, "alpha": 85.43, "beta": 80.33, "gamma": 76.58}, "sites": [["K", "2i", 0.1743, 0.1922, 0.0692], ["As", "2i", 0.1854, 0.1473, 0.5511], ["As", "2i", 0.3996, 0.5886, 0.3278], ["Se", "2i", 0.0619, 0.6812, 0.2344], ["Se", "2i", 0.1462, 0.7973, 0.6138], ["Se", "2i", 0.4093, 0.5987, 0.9029], ["Se", "2i", 0.4811, 0.0892, 0.7278]], "relaxed_in": "r²SCAN+rVV10", "starting_structure": "a calculated one from the Open Quantum Materials Database"}, "ground_state": {"method": "r²SCAN+rVV10", "program": "dft", "energy_above_hull_meV_per_atom": 0, "magnetic_order": "none"}, "notes_on_the_results": {"notes": ["Without the coupling, neither edge is a threefold level that lies clear of the other bands, so no split-off energy is given."]}, "run_times": {"this_property": ["r²SCAN single point (14 atoms, 32 k-points): 19 s on 4 vCPUs (Intel Xeon).", "r²SCAN single point (14 atoms, 112 k-points): 7 s on 16 vCPUs (AMD EPYC).", "r²SCAN single point with band energies, 3 runs (14 atoms, 32 k-points): from 6 s (bands at 45 k-points) to 28 s (bands at 113 k-points) on 16 vCPUs, summing to 41 s.", "r²SCAN single point with band energies (14 atoms, 32 k-points, bands at 15 k-points): 27 s on 4 vCPUs (Intel Xeon).", "r²SCAN+SOC single point with band energies (14 atoms, 32 k-points, with a search for the band edges over many further k-points): 21 s on 16 vCPUs (AMD EPYC).", "Together these used 21 vCPU-minutes."]}}